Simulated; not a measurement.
{"formula": "NiPdSe3", "space_group": "P2_1/m", "property": "band gap", "method": {"name": "HSE06, without phonons or spin–orbit coupling", "program": "dft", "known_error": "In our tests HSE06 closed several narrow gaps, of up to 0.3 eV, and an optical one of 0.75 eV. A zero can also be false where the real crystal has a lower symmetry."}, "notes": ["The calculation keeps the crystal's symmetry, so it could miss a gap that needs orbitals or charges to order, or atoms to pair."], "structure": {"cell": {"a": 6.747, "b": 3.668, "c": 8.454, "beta": 99.68}, "sites": [["Ni", "2e", 0.0937, 0.25, 0.115], ["Pd", "2e", 0.4034, 0.25, 0.6856], ["Se", "2e", 0.352, 0.25, 0.339], ["Se", "2e", 0.7557, 0.25, 0.9883], ["Se", "2e", 0.8371, 0.25, 0.2942]], "relaxed_in": "r²SCAN", "starting_structure": "a calculated one from the Alexandria database"}, "values": {"band_gap_eV": 0.0}, "ground_state": {"method": "r²SCAN", "program": "dft", "energy_above_hull_meV_per_atom": 124, "band_gap_eV": 0.0, "magnetic_order": "none"}, "run_times": {"this_property": ["HSE06 single point with band energies (10 atoms, 80 k-points, bands at 6 k-points): 23 s on 16 vCPUs (AMD EPYC).", "HSE06 single point (10 atoms, 80 k-points): 21 s on 16 vCPUs (AMD EPYC).", "Together these used 12 vCPU-minutes."]}}